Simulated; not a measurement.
{"formula": "MoRu5", "space_group": "Cm", "property": "optical response and colour of a metal", "method": {"name": "r²SCAN", "program": "dft", "known_error": "In our tests on 21 metals, its reflectance near 633 nm missed the measured one by 4 percentage points in the median, but by 19 to 28 in copper, TiN and AuAl₂, and in an earlier test by 38 in VN."}, "notes": ["The spectrum is that of independent particles, without local fields or spin–orbit coupling. The free electrons' damping isn't calculated, but taken as 0.1 eV. The transitions between bands are smeared by 0.1 eV, and their lifetimes, which would smooth peaks and dips, are left out.", "A reflectance is a flat surface's at normal incidence, and the colour is that of its mirror reflection in daylight. They and ε are means over polarisations. The film is free-standing and has that mean ε, and the sunlight is AM1.5G. The sphere is far smaller than the wavelength, and a value for a range is a mean over photon energy.", "The lowest plasmon is taken as the first energy at which ε₁ rises through zero with an ε₂ under 2, or under 5 if that zero is sharp. The strongest peak of energy loss can lie far higher. Over 8 eV ε₁ often grazes zero, so the plasmon can be many eV wide, and another zero could have counted. Its energy hasn't been tested against measurement."], "structure": {"cell": {"a": 9.806, "b": 2.722, "c": 6.395, "beta": 103.61}, "sites": [["Mo", "2a", 0, 0, 0], ["Ru", "2a", 0.0546, 0, 0.6121], ["Ru", "2a", 0.3319, 0, 0.6672], ["Ru", "2a", 0.3874, 0, 0.2811], ["Ru", "2a", 0.668, 0, 0.3378], ["Ru", "2a", 0.7243, 0, 0.9467]], "relaxed_in": "r²SCAN", "starting_structure": "a calculated one from the Alexandria database"}, "values": {"unscreened_plasma_energy_of_free_electrons_eV": 6.5, "least_unscreened_plasma_energy_over_polarisations_eV": 5.52, "polarisation_of_plasmon_and_onset": "in the direction in which the crystal conducts best", "lowest_plasmon_eV": 10.82, "interband_onset_eV": null, "reflectance_percent": {"450 nm": 68, "550 nm": 68, "633 nm": 67, "650 nm": 67}, "permittivity_at_633_nm": {"ε1": 3.2, "ε2": 49}, "interband_ε2": {"0.5 eV": 141, "0.75 eV": 65, "1 eV": 51, "1.25 eV": 43, "1.5 eV": 44, "2 eV": 49, "3 eV": 37, "5 eV": 11}, "colour_CIELAB": {"L*": 86, "a*": 0, "b*": 0, "C*": 1}, "sunlight_absorbed_by_an_opaque_piece_percent": 29, "daylight_through_a_10_nm_film_percent": 7, "width_of_hyperbolic_range_eV": 0.0, "absorption_of_a_small_sphere_in_water_um2_per_um3": {"400 to 700 nm": 6.0, "700 to 1350 nm": 2.8}, "mean_interband_ε2_from_800_to_2500_nm": 59}, "ground_state": {"method": "r²SCAN", "program": "dft", "energy_above_hull_meV_per_atom": 29, "magnetic_order": "none"}, "notes_on_the_results": {"notes": ["The free electrons' plasma energy is 6.50 eV (7.0 at 28° from a, 6.9 along b and 5.5 at 42° from c). The plasmon is given for light polarised in the direction in which the crystal conducts best. With the transitions between bands, the lowest plasmon lies at 10.82 eV, where that polarisation's ε₁ rises through zero and ε₂, with the free electrons' part, is 0.92.", "For light polarised in the direction in which the crystal conducts best, the ε₂ of the transitions between bands is already over 1 at 0.3 eV, the lowest energy that is looked at, so no onset is given. A clear window, in which it stays under 1 just above the plasmon, is looked for only where the plasmon lies under 5 eV.", "At 633 nm, by axis, ε is −12 + 41i at 29° from a, 7.7 + 55i along b and 14 + 50i at 43° from c. Depending on the polarisation, the reflectance runs from 64 to 70%, a contrast of 5 points by the unrounded values.", "The absorption of a small sphere of it in water has no strong, clear peak between 0.5 and 5 eV, but rises to 28 μm² per μm³ by 5 eV. The sphere's plasmon needs ε₁ near −3.5 and a small ε₂.", "From 1.23 eV to 2.33 eV, ε₁ is negative for one polarisation and positive for another. But to count as hyperbolic it has to be larger in size than ε₂ in both, and no such range is 0.05 eV wide. Within that stretch it comes nearest at 1.64 eV, where ε is −18 + 49i at 29° from a and 15 + 43i at 43° from c."]}, "run_times": {"this_property": ["r²SCAN single point with independent-particle optics (6 atoms, 768 k-points, 384-point k-mesh for the optics, 107 bands, k·p interpolation between the k-points): 2.3 min on 4 vCPUs (AMD EPYC)."]}}